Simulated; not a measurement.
{"series": "An insertion into one of a surface atom's bonds (the etchant: N₂O; the surface: Ge(110), with one H on each top Ge atom; the site: 1; the atom's end groups: H; the atom's bonds to the solid: 3; the kind of bond: one to the solid)", "what_changes": "the bond", "about": "These values are gathered from the members' own records, and the series may have further members that aren't given here. A pair of members is compared in the methods that have both. The methods disagree on it if two put it in opposite orders, each by more than any stated margin, and it's otherwise too close to tell if one is within that margin. Signs are counted likewise. A percentage is null where the mean size is within the margin. Agreement between methods doesn't show that they're right.", "quantities": [{"quantity": "the adsorption energy, in eV", "methods_and_checks": [{"for": ["to *Ge (a back bond)"], "about": "Plane-wave PAW DFT on slabs in VASP 6.6.1, with no zero-point terms. A learned potential proposed the structures, r²SCAN+rVV10 converged them, and any other method is a single point on those. Where 17 saddles from the same search were set against experiments, mostly for small molecules on silicon and metals, r²SCAN+rVV10's energy from the gas was off by 0.38 eV on average (70% of their mean size), and too low in 16. Against seven measured activation energies of eliminations from silanes, halodisilanes and germanes in the gas, r²SCAN+rVV10 with zero-point terms was off by 0.18 eV on average (8%), and missed our mark on the changes between like reactions (0.28 eV off, or about 100% of their mean size). On those molecules ωB97M-V (7%) and CCSD(T) (5%) met our marks. These checks, and any counts of repeated searches, are from calculations in our DFT code, another code. The quickest 26 of 28 steps that were searched afresh in both codes had the same sort of outcome, though in one a search found only a part of the path. Their r²SCAN+rVV10 barriers and other energies differed by a mean 0.018 eV (under 2%), and by at most 0.05 eV but for two reaction energies (0.13 and 0.28 eV), whose searches probably found different products. The other 2 weren't compared. RPBE has no dispersion term, so can put a state that dispersion binds, as it does a large adsorbed molecule, far too high. The methods' agreement is therefore also counted without it. A value “on a cluster” is a hybrid's on the slab, corrected to the named method on a cluster that is cut from it, and so isn't independent of that hybrid's."}, {"for": ["to *GeH (a chain bond)"], "about": "Plane-wave PAW DFT on slabs in VASP 6.6.1, with no zero-point terms. A learned potential proposed the structures, r²SCAN+rVV10 converged them, and any other method is a single point on those. Where 17 saddles from the same search were set against experiments, mostly for small molecules on silicon and metals, r²SCAN+rVV10's energy from the gas was off by 0.38 eV on average (70% of their mean size), and too low in 16. Against seven measured activation energies of eliminations from silanes, halodisilanes and germanes in the gas, r²SCAN+rVV10 with zero-point terms was off by 0.18 eV on average (8%), and missed our mark on the changes between like reactions (0.28 eV off, or about 100% of their mean size). On those molecules ωB97M-V (7%) and CCSD(T) (5%) met our marks. These checks, and any counts of repeated searches, are from calculations in our DFT code, another code. The quickest 26 of 28 steps that were searched afresh in both codes had the same sort of outcome, though in one a search found only a part of the path. Their r²SCAN+rVV10 barriers and other energies differed by a mean 0.018 eV (under 2%), and by at most 0.05 eV but for two reaction energies (0.13 and 0.28 eV), whose searches probably found different products. The other 2 weren't compared. RPBE has no dispersion term, so can put a state that dispersion binds, as it does a large adsorbed molecule, far too high. The methods' agreement is therefore also counted without it."}], "members": [{"member": "to *Ge (a back bond)", "r²SCAN+rVV10": -0.14, "HSE06-D3(BJ)": -0.14, "rev-vdW-DF2": -0.14, "RPBE": 0.05, "ωB97M-V on a cluster": -0.13}, {"member": "to *GeH (a chain bond)", "r²SCAN+rVV10": -0.15, "HSE06-D3(BJ)": -0.14, "rev-vdW-DF2": -0.14, "RPBE": 0.06}], "agreement": {"margin": 0.03, "all methods but RPBE and ωB97M-V on a cluster": {"on_each_member's_sign": {"agree": 2, "disagree": 0}, "on_each_pair's_order": {"agree": 0, "disagree": 0, "too_close_to_tell": 1}}, "all methods": {"on_each_member's_sign": {"agree": 0, "disagree": 2}, "on_each_pair's_order": {"agree": 0, "disagree": 0, "too_close_to_tell": 1}}, "HSE06-D3(BJ) against r²SCAN+rVV10": {"on_each_member's_sign": {"agree": 2, "disagree": 0}, "on_each_pair's_order": {"agree": 0, "disagree": 0, "too_close_to_tell": 1}, "mean_difference": 0.005, "mean_absolute_difference_as_percent_of_the_mean_size": 3.4, "mean_absolute_difference_in_changes_between_members_as_percent_of_their_mean_size": null}, "rev-vdW-DF2 against r²SCAN+rVV10": {"on_each_member's_sign": {"agree": 2, "disagree": 0}, "on_each_pair's_order": {"agree": 0, "disagree": 0, "too_close_to_tell": 1}, "mean_difference": 0.005, "mean_absolute_difference_as_percent_of_the_mean_size": 3.4, "mean_absolute_difference_in_changes_between_members_as_percent_of_their_mean_size": null}, "RPBE against r²SCAN+rVV10": {"on_each_member's_sign": {"agree": 0, "disagree": 2}, "on_each_pair's_order": {"agree": 0, "disagree": 0, "too_close_to_tell": 1}, "mean_difference": 0.2, "mean_absolute_difference_as_percent_of_the_mean_size": 137.9, "mean_absolute_difference_in_changes_between_members_as_percent_of_their_mean_size": null}}}, {"quantity": "the reaction energy, in eV", "methods_and_checks": [{"for": ["to *Ge (a back bond)"], "about": "Plane-wave PAW DFT on slabs in VASP 6.6.1, with no zero-point terms. A learned potential proposed the structures, r²SCAN+rVV10 converged them, and any other method is a single point on those. Where 17 saddles from the same search were set against experiments, mostly for small molecules on silicon and metals, r²SCAN+rVV10's energy from the gas was off by 0.38 eV on average (70% of their mean size), and too low in 16. Against seven measured activation energies of eliminations from silanes, halodisilanes and germanes in the gas, r²SCAN+rVV10 with zero-point terms was off by 0.18 eV on average (8%), and missed our mark on the changes between like reactions (0.28 eV off, or about 100% of their mean size). On those molecules ωB97M-V (7%) and CCSD(T) (5%) met our marks. These checks, and any counts of repeated searches, are from calculations in our DFT code, another code. The quickest 26 of 28 steps that were searched afresh in both codes had the same sort of outcome, though in one a search found only a part of the path. Their r²SCAN+rVV10 barriers and other energies differed by a mean 0.018 eV (under 2%), and by at most 0.05 eV but for two reaction energies (0.13 and 0.28 eV), whose searches probably found different products. The other 2 weren't compared. RPBE has no dispersion term, so can put a state that dispersion binds, as it does a large adsorbed molecule, far too high. The methods' agreement is therefore also counted without it. A value “on a cluster” is a hybrid's on the slab, corrected to the named method on a cluster that is cut from it, and so isn't independent of that hybrid's."}, {"for": ["to *GeH (a chain bond)"], "about": "Plane-wave PAW DFT on slabs in VASP 6.6.1, with no zero-point terms. A learned potential proposed the structures, r²SCAN+rVV10 converged them, and any other method is a single point on those. Where 17 saddles from the same search were set against experiments, mostly for small molecules on silicon and metals, r²SCAN+rVV10's energy from the gas was off by 0.38 eV on average (70% of their mean size), and too low in 16. Against seven measured activation energies of eliminations from silanes, halodisilanes and germanes in the gas, r²SCAN+rVV10 with zero-point terms was off by 0.18 eV on average (8%), and missed our mark on the changes between like reactions (0.28 eV off, or about 100% of their mean size). On those molecules ωB97M-V (7%) and CCSD(T) (5%) met our marks. These checks, and any counts of repeated searches, are from calculations in our DFT code, another code. The quickest 26 of 28 steps that were searched afresh in both codes had the same sort of outcome, though in one a search found only a part of the path. Their r²SCAN+rVV10 barriers and other energies differed by a mean 0.018 eV (under 2%), and by at most 0.05 eV but for two reaction energies (0.13 and 0.28 eV), whose searches probably found different products. The other 2 weren't compared. RPBE has no dispersion term, so can put a state that dispersion binds, as it does a large adsorbed molecule, far too high. The methods' agreement is therefore also counted without it."}], "members": [{"member": "to *Ge (a back bond)", "r²SCAN+rVV10": -2.39, "HSE06-D3(BJ)": -2.37, "rev-vdW-DF2": -2.2, "RPBE": -1.97, "ωB97M-V on a cluster": -2.98}, {"member": "to *GeH (a chain bond)", "r²SCAN+rVV10": -2.31, "HSE06-D3(BJ)": -2.32, "rev-vdW-DF2": -2.09, "RPBE": -1.83}], "agreement": {"margin": 0.03, "all methods but RPBE and ωB97M-V on a cluster": {"on_each_member's_sign": {"agree": 2, "disagree": 0}, "on_each_pair's_order": {"agree": 1, "disagree": 0}}, "all methods": {"on_each_member's_sign": {"agree": 2, "disagree": 0}, "on_each_pair's_order": {"agree": 1, "disagree": 0}}, "HSE06-D3(BJ) against r²SCAN+rVV10": {"on_each_member's_sign": {"agree": 2, "disagree": 0}, "on_each_pair's_order": {"agree": 1, "disagree": 0}, "mean_difference": 0.005, "mean_absolute_difference_as_percent_of_the_mean_size": 0.6, "mean_absolute_difference_in_changes_between_members_as_percent_of_their_mean_size": 37.5}, "rev-vdW-DF2 against r²SCAN+rVV10": {"on_each_member's_sign": {"agree": 2, "disagree": 0}, "on_each_pair's_order": {"agree": 1, "disagree": 0}, "mean_difference": 0.205, "mean_absolute_difference_as_percent_of_the_mean_size": 8.7, "mean_absolute_difference_in_changes_between_members_as_percent_of_their_mean_size": 37.5}, "RPBE against r²SCAN+rVV10": {"on_each_member's_sign": {"agree": 2, "disagree": 0}, "on_each_pair's_order": {"agree": 1, "disagree": 0}, "mean_difference": 0.45, "mean_absolute_difference_as_percent_of_the_mean_size": 19.1, "mean_absolute_difference_in_changes_between_members_as_percent_of_their_mean_size": 75.0}}}]}